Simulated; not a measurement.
{"formula": "Cu3CdTi4O12", "space_group": "Im-3", "property": "relaxed structure and ground state", "method": {"name": "B3LYP", "program": "dft", "in_general": "The crystal is relaxed with density functional theory in a plane-wave PAW code, using B3LYP, a hybrid functional that was fitted to molecules, with a fifth of exact exchange, with spin. DFT starts from a learned potential's guess (PET-MAD or PET-OMat) where that lies near the starting structure, and from the starting structure too where the guess goes far. A few collinear magnetic orders are tried wherever a moment survives, and the relaxation keeps the starting symmetry unless such an order lowers it. All this is at 0 K, for perfectly ordered crystals, without zero-point energy, spin–orbit coupling, a Hubbard U or long-range dispersion forces. Here r²SCAN relaxes each crystal first and searches its magnetic orders. B3LYP then relaxes it again on a coarser k-mesh, and its energy is corrected to the usual mesh by the change that r²SCAN shows between the two. In HSE06, where we tested it, that leaves an error of about 2 meV per atom in an insulator, and up to 20 in a metal. Where both functionals give a crystal no moments and a gap of over 0.15 eV, and r²SCAN shows that the coarser mesh displaces its structure, that is corrected in the same way."}, "structure": {"cell": {"a": 7.437}, "sites": [["Cu", "6b", 0, 0.5, 0.5], ["Cd", "2a", 0, 0, 0], ["Ti", "8c", 0.25, 0.25, 0.25], ["O", "24g", 0, 0.1799, 0.3038]], "relaxed_in": "B3LYP", "starting_structure": "a measured one from the Crystallography Open Database", "before_relaxation": {"space_group": "Im-3", "cell": {"a": 7.39}, "sites": [["Cu", "6b", 0, 0.5, 0.5], ["Cd", "2a", 0, 0, 0], ["Ti", "8c", 0.25, 0.25, 0.25], ["O", "24g", 0, 0.173, 0.306]]}}, "values": {"volume_Å3_per_atom": 10.28, "density_g_per_cm3": 5.54, "band_gap_eV": 3.22, "least_direct_gap_eV": 3.34, "magnetic_order": "antiferromagnetic", "net_spin_moment_μB_per_formula_unit": 0.0, "largest_atomic_spin_moment_μB": 0.7}, "measured": ["Measured at an unlisted temperature: a = 7.390 Å (Izvestiya Akademii Nauk SSSR, Neorganicheskie Materialy 27, 1991, 1991; COD 1536897). The relaxed volume is 1.9% larger. In the measured cell, the relaxed fractional coordinates put every atom within 0.06 Å of its measured place."], "notes_on_the_results": {"notes": ["Relaxed Cu₃CdTi₄O₁₂: space group Im-3, 20 atoms in the primitive cell, 10.28 Å³ per atom, 5.54 g/cm³", "Neighbours: Cu has 8 O (4 at 1.98 and 4 at 2.79 Å) [CuO₄ square, angles 85 to 95°; 4 more O at 3.28 Å]. Cd has 12 O at 2.63 Å [CdO₁₂ icosahedron]. Ti has 6 O at 1.97 Å [TiO₆ octahedron]. O has 2 Ti at 1.97 Å, 2 Cu at 1.98 and 2.79 Å and 1 Cd at 2.63 Å. The shortest Cu–Ti distance is 3.22 Å, Cd–Ti 3.22 Å, Cu–Cu 3.72 Å, Cu–Cd 3.72 Å and Ti–Ti 3.72 Å.", "Formation energy: −2.322 eV per atom, from fcc Cu (space group Fm-3m), hcp Cd (space group P6_3/mmc), hcp Ti (space group P6_3/mmc) and O₂ molecules.", "Magnetism: antiferromagnetic, with no net moment. Spins are opposed in all of the Cu–Cu pairs at 3.72 Å and in none at 5.26 Å. The spins form alternating (111) layers, 2.1 Å apart. The moments within atomic spheres, whose radii are about 0.4 of each atom's shortest bond and so grow with it, are Cu ±0.70, O ±0.06 μB. r²SCAN searched the magnetic orders from five collinear starts, and its best with opposed spins was then relaxed in B3LYP, as were parallel spins. In B3LYP it lies 2.8 meV per Cu below them. In r²SCAN itself, the best order with opposed spins lies 6.8 meV per Cu below parallel spins.", "r²SCAN had relaxed the crystal to 10.07 Å³ per atom.", "Band gap (B3LYP): 3.22 eV, indirect. The least direct gap is 3.34 eV. That is in the zone of the magnetic cell, which is twice as large as the crystal's primitive cell and folds its bands. On this structure r²SCAN's gap is 1.24 eV, and its least direct gap is 1.34 eV."]}, "run_times": {"this_calculation": ["r²SCAN single point, 9 runs: from 11 s (20 atoms, 4×4×4 k-mesh, light settings) to 40 s (40 atoms, 32 k-points, spin-polarised, light settings) on 4 vCPUs (Intel Xeon), summing to 3.3 min.", "r²SCAN single point, 3 runs (40 atoms, spin-polarised): from 12 s (32 k-points, light settings) to 25 s (5×5×5 k-mesh) on 16 vCPUs, summing to 56 s.", "r²SCAN relaxation (20 atoms, 5×5×5 k-mesh, spin-polarised, 5 steps): 13 s on 16 vCPUs (AMD EPYC).", "B3LYP single point (40 atoms, 16 k-points, spin-polarised): 57 s on 32 vCPUs (AMD EPYC).", "B3LYP single point (20 atoms, 32 k-points, spin-polarised): 24 s on 16 vCPUs (AMD EPYC).", "PBEsol+U single point, 4 runs (spin-polarised): from 9 s (20 atoms, 3×3×3 k-mesh) to 20 s (40 atoms, 2×2×2 k-mesh) on 4 vCPUs, summing to 51 s.", "PBEsol+U search for the lowest filling of the orbitals, 2 runs (spin-polarised, light settings): 9 s (40 atoms, 2×2×2 k-mesh) and 10 s (20 atoms, 3×3×3 k-mesh) on 4 vCPUs.", "B3LYP single point (40 atoms, 16 k-points, spin-polarised): 1.7 min on 32 vCPUs (AMD EPYC).", "B3LYP single point (20 atoms, 32 k-points, spin-polarised): 74 s on 16 vCPUs (Intel Xeon).", "B3LYP relaxation (40 atoms, 16 k-points, spin-polarised, 5 steps): 3.2 min on 32 vCPUs (AMD EPYC).", "B3LYP relaxation (20 atoms, 32 k-points, spin-polarised, 5 steps): 1.9 min on 16 vCPUs (Intel Xeon).", "r²SCAN single point with band energies, 2 runs (40 atoms, 5×5×5 k-mesh, spin-polarised): 13 s (bands at 10 k-points) and 32 s (bands at 17 k-points) on 16 vCPUs.", "B3LYP single point with band energies (40 atoms, 3×3×3 k-mesh, bands at 3 k-points, spin-polarised): 2.6 min on 32 vCPUs (Intel Xeon).", "Together these used 6.3 vCPU-hours."]}}